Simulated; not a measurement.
{"formula": "CeNi2P2", "space_group": "I4/mmm", "property": "relaxed structure and formation energy", "method": {"name": "r²SCAN", "program": "dft", "known_error": "On compounds other than oxides and halides in our tests, it missed measured formation enthalpies by 0.06 eV per atom and volumes by 1.6% on average."}, "notes": ["A learned potential took the relaxation's first steps, and DFT finished it. No distortion of lower symmetry was looked for, except any that an order of spins or orbitals brings, so the crystal may be unstable against one.", "The hull is built from a list of measured and predicted phases of these elements, in the same method. Most of those were relaxed by a learned potential and then loosely by DFT, which in a few left the potential's cell as it was.", "In our tests the cohesive energies of 22 transition metals missed by 0.4 eV per atom on average, and a compound carries its elements' errors in proportion.", "The states at the Fermi level are averaged over about 0.1 eV.", "The formation energy is relative to fcc Ce, ferromagnetic fcc Ni and black P (measured enthalpies usually start from red P or else from white P, which lies higher).", "A real form can lie above another if it is made at high pressure or temperature. DFT can also misrank two forms, as r²SCAN puts rutile above anatase, and hcp Co above bcc.", "r²SCAN leaves the 4f electron of trivalent Ce at the Fermi level, which can make an insulator a metal. A partly filled 4f shell has several states in r²SCAN, and a calculation can end in one that is up to 0.1 eV per atom above the lowest.", "r²SCAN can give a metal moments that are too large, or that the real one lacks, and can choose the wrong order.", "The moment on Ce is the spin alone, without the orbital moment, which opposes the spin and is usually larger."], "structure": {"cell": {"a": 3.906, "c": 9.677}, "sites": [["Ce", "2a", 0, 0, 0], ["Ni", "4d", 0, 0.5, 0.25], ["P", "4e", 0, 0, 0.37]], "relaxed_in": "r²SCAN", "before_relaxation": {"source": "a calculated one from the Materials Project", "space_group": "I4/mmm", "cell": {"a": 3.932, "c": 9.338}, "sites": [["Ce", "2a", 0, 0, 0], ["Ni", "4d", 0, 0.5, 0.25], ["P", "4e", 0, 0, 0.3736]]}}, "values": {"formation_energy_eV_per_atom": -1.067, "energy_above_hull_meV_per_atom": 35, "cohesive_energy_eV_per_atom": 5.08, "band_gap_eV": 0.0, "states_at_fermi_level_per_eV_per_atom": 0.46, "unenhanced_sommerfeld_coefficient_mJ_per_K2_per_mol_of_atoms": 1.09, "density_g_per_cm3": 7.18, "volume_Å3_per_atom": 14.77, "magnetic_order": "antiferromagnetic", "kind_of_order_is_decided_in_this_method": true, "net_moment_μB_per_formula_unit": 0.0, "dimensions_of_bonding": 3, "is_polar": false, "nearest_neighbours_Å": {"Ni–P": 2.27, "Ce–P": 3.04}, "neighbours": {"Ce": "8 P at 3.04 Å, 8 Ni at 3.11 Å and 4 Ce at 3.91 Å [2 more P at 3.58 Å]", "Ni": "4 P at 2.27 Å, 4 Ni at 2.76 Å and 4 Ce at 3.11 Å [NiP₄ tetrahedron, angles 105 to 119°]", "P": "4 Ni at 2.27 Å, 1 P at 2.52 Å and 4 Ce at 3.04 Å"}, "lowest_mixture_of_other_formulas": [{"formula": "Ce2Ni3P4", "space_group": "P-4m2", "share_of_atoms": 0.45, "formation_energy_eV_per_atom": -1.118, "structure_is_by_analogy": true}, {"formula": "CeNi5P3", "space_group": "Cmcm", "share_of_atoms": 0.45, "formation_energy_eV_per_atom": -0.848, "structure_is_by_analogy": true}, {"formula": "CeP", "space_group": "Fm-3m", "share_of_atoms": 0.1, "formation_energy_eV_per_atom": -1.767, "structure_is_from": "the Materials Project"}], "energy_above_that_mixture_meV_per_atom": -6}, "notes_on_the_results": {"notes": ["Through its 8 P, Ce shares faces with 4 Ce, edges with 4 Ce and 8 Ni, and corners with 16 Ni. Through its 4 P, Ni shares edges with 4 Ce and 4 Ni, and corners with 8 Ce and 4 Ni (Ni–P–Ni 119°).", "The crystal lies 35 meV per atom above another structure of this formula, one built by analogy with a form of ThNi₂P₂, in space group Pnma. That structure has a formation energy of −1.102 eV per atom and 15.6 Å³ per atom, and is listed with 20 atoms in its primitive cell. On its own mesh of k-points, that structure's gap is zero in r²SCAN (a full calculation may find another magnetic order, and a gap that differs by about 1 eV).", "The relaxed crystal is itself among the listed phases, one from the Materials Project, and the Materials Project or the COD lists a sample in its space group."]}, "run_times": {"relaxation_and_ground_state": ["r²SCAN single point, 7 runs: from 8 s (5 atoms, 576 k-points, light settings) to 2.7 min (10 atoms, 288 k-points, spin-polarised, light settings) on 4 vCPUs (AMD EPYC), summing to 6.7 min.", "r²SCAN single point, 2 runs (10 atoms, spin-polarised): 26 s (288 k-points, light settings) and 80 s (600 k-points) on 16 vCPUs (AMD EPYC).", "r²SCAN relaxation (5 atoms, 512 k-points, spin-polarised, 7 steps): 1.8 min on 4 vCPUs (AMD EPYC).", "r²SCAN relaxation (10 atoms, 600 k-points, spin-polarised, 5 steps): 3.1 min on 16 vCPUs (AMD EPYC).", "r²SCAN single point with band energies (10 atoms, 600 k-points, bands at 240 k-points, spin-polarised): 81 s on 16 vCPUs (AMD EPYC).", "Together these used 2.2 vCPU-hours."]}}